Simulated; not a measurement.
{"formula": "Ce(AsO4)Cl", "space_group": "C2/m", "property": "band gap", "method": {"name": "HSE06, without phonons or spin–orbit coupling, but for the values that name the coupling", "program": "dft", "known_error": "In our three tests on gaps that end in an empty f level, HSE06 without spin–orbit coupling lay 0 to 1.1 eV above the measured optical gap."}, "notes": ["The change that spin–orbit coupling makes to the gap is from HSE06 made self-consistent with it."], "structure": {"cell": {"a": 10.049, "b": 7.061, "c": 6.727, "beta": 105.72}, "sites": [["Ce", "4i", 0.2353, 0, 0.1406], ["As", "4i", 0.3635, 0, 0.7305], ["O", "4i", 0.2808, 0, 0.4797], ["O", "4i", 0.4656, 0, 0.2295], ["O", "8j", 0.1906, 0.3172, 0.1449], ["Cl", "4i", 0.0198, 0, 0.77]], "relaxed_in": "r²SCAN", "starting_structure": "a calculated one from the Alexandria database"}, "values": {"band_gap_eV": 2.44, "gap_type": "direct", "valence_top_at": "Γ", "conduction_bottom_at": "Γ", "least_direct_gap_eV": 2.44, "band_gap_with_spin_orbit_eV": 2.34, "least_direct_gap_with_spin_orbit_eV": 2.34}, "ground_state": {"method": "r²SCAN", "program": "dft", "energy_above_hull_meV_per_atom": 0, "band_gap_eV": 1.36, "magnetic_order": "none"}, "run_times": {"this_property": ["HSE06 single point with band energies, 2 runs (14 atoms): 69 s (30 k-points, bands at 8 k-points) and 2.9 min (75 k-points, bands at 9 k-points) on 16 vCPUs.", "r²SCAN+SOC single point with band energies (14 atoms, 24 k-points, with a search for the band edges over many further k-points): 7 s on 16 vCPUs (AMD EPYC).", "HSE06+SOC single point (14 atoms, 30 k-points): 6.2 min on 16 vCPUs (AMD EPYC).", "Together these used 2.8 vCPU-hours."]}}